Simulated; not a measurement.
{"formula": "Pd4Cu2B", "space_group": "C2/m", "property": "electric field gradients and quadrupole couplings", "method": {"name": "r²SCAN", "program": "our DFT code", "known_error": "In our tests on 74 crystals, 83 quadrupole couplings of various elements lay typically 10% from the measured ones, and within 25% four times in five, though small ones can be far off."}, "notes": ["The gradients are for atoms at rest. Vzz is the tensor's principal value of largest size. A coupling is the size of eQVzz/h, for the isotope's tabulated quadrupole moment Q (Stone, IAEA, INDC(NDS)-0833, 2021). A site's number counts its element's sites in the structure's order."], "caution": "Some of these results are doubtful; see the notes after them.", "structure": {"cell": {"a": 13.92, "b": 2.925, "c": 4.803, "beta": 108.68}, "sites": [["Pd", "4i", 0.0946, 0, 0.7506], ["Pd", "4i", 0.406, 0, 0.7373], ["Cu", "4i", 0.25, 0, 0.2477], ["B", "2a", 0, 0, 0]], "relaxed_in": "r²SCAN", "starting_structure": "a calculated one from the Alexandria database"}, "values": {"sites": {"Pd1": {"Vzz_1e21_V_per_m2": 5.37, "asymmetry": 0.21, "isotope": "105Pd", "quadrupole_coupling_size_MHz": 85.8, "highest_NQR_line_MHz": 25.5}, "Pd2": {"Vzz_1e21_V_per_m2": -3.06, "asymmetry": 0.9, "isotope": "105Pd", "quadrupole_coupling_size_MHz": 48.8, "highest_NQR_line_MHz": 13.1}, "Cu": {"Vzz_1e21_V_per_m2": -1.84, "asymmetry": 0.13, "Vzz_axis": "at 39° to its shortest bond (to Pd)", "isotope": "63Cu", "quadrupole_coupling_size_MHz": 9.79, "highest_NQR_line_MHz": 4.91}, "B": {"Vzz_1e21_V_per_m2": -0.3, "asymmetry": 0.01, "isotope": "11B", "quadrupole_coupling_size_MHz": 0.299, "highest_NQR_line_MHz": 0.149}}}, "ground_state": {"method": "r²SCAN", "program": "our DFT code", "energy_above_hull_meV_per_atom": 62, "magnetic_order": "none"}, "notes_on_the_results": {"notes": ["By Löwdin's projections, Cu's d orbitals hold 9.79 electrons, and dxy + dx²−y² − (dxz + dyz)/2 − dz² is +0.02, with z along the axis of Vzz. These counts move charge from anions to cations, so they compare only between sites with like neighbours, and to about 0.03 electron. A positive imbalance makes Vzz more positive, but uneven p orbitals, which aren't counted, often outweigh it.", "The gradient at Pd1 and Pd2 is what is left of large parts that cancel. In our repeats of gradients over 0.3 × 10²¹ V/m² that passed our other checks, our DFT code's and VASP's sizes differed by over a quarter at 3 of 36 sites of Pd and 12 of 55 of Pt.", "At Pd1, Pd2 and B, a coarser mesh of k-points may change the gradient by up to a quarter, or by 0.04 × 10²¹ V/m² where it is small.", "Where the asymmetry is near 1, Vzz's sign and axis say little."]}, "run_times": {"this_property": ["Our DFT code, r²SCAN single point with electric field gradients, 2 runs (7 atoms): 24 s (2,112 k-points) and 42 s (5,100 k-points) on 16 vCPUs (AMD EPYC).", "Our DFT code, r²SCAN single point (7 atoms, 972 k-points): 14 s on 16 vCPUs (AMD EPYC).", "Together these used 21 vCPU-minutes."]}}